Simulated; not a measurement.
{"formula": "TiMoIr6", "space_group": "P4/mmm", "property": "relaxed structure and formation energy", "method": {"name": "r²SCAN", "program": "dft", "known_error": "On alloys and other crystals with few anions or none in our tests, it missed measured formation enthalpies by 0.05 eV per atom and volumes by 1.5% on average. Its competing phases and elements may have used any of our builds. Put on one zero, their energies agreed within 0.13 meV per atom in nine of ten, but about one magnetic run in fifty ended in another state."}, "notes": ["A learned potential took the relaxation's first steps, and DFT finished it. No distortion of lower symmetry was looked for, except any that an order of spins or orbitals brings, so the crystal may be unstable against one.", "The values with spin–orbit coupling rest on a further run, with no atom moved. All the others leave it out.", "The hull is built from a list of measured and predicted phases of these elements, in the same method. Most of those were relaxed by a learned potential and then loosely by DFT, which in a few left the potential's cell as it was.", "In our tests the cohesive energies of 22 transition metals missed by 0.4 eV per atom on average, and a compound carries its elements' errors in proportion.", "The states at the Fermi level are averaged over about 0.1 eV.", "A label such as Ir1 counts that element's sites, in the structure's order.", "The formation energy is relative to ω-Ti (lower in r²SCAN than its usual form), bcc Mo and fcc Ir."], "caution": "Some of these results are doubtful; see the notes after them.", "values": {"formation_energy_eV_per_atom": -0.585, "energy_above_hull_meV_per_atom": 0, "cohesive_energy_eV_per_atom": 7.22, "band_gap_eV": 0.0, "states_at_fermi_level_per_eV_per_atom": 0.32, "unenhanced_sommerfeld_coefficient_mJ_per_K2_per_mol_of_atoms": 0.75, "density_g_per_cm3": 18.77, "volume_Å3_per_atom": 14.34, "magnetic_order": "none", "formation_energy_with_spin_orbit_eV_per_atom": -0.58, "band_gap_with_spin_orbit_eV": 0.0, "states_at_fermi_level_with_spin_orbit_per_eV_per_atom": 0.34, "dimensions_of_bonding": 3, "is_polar": false, "nearest_neighbours_Å": {"Ir–Ir": 2.7, "Mo–Ir": 2.72, "Ti–Ir": 2.73}, "neighbours": {"Ti": "12 Ir (4 at 2.73 and 8 at 2.74 Å) [cuboctahedron]", "Mo": "12 Ir (8 at 2.72 and 4 at 2.73 Å) [cuboctahedron]", "Ir1": "2 Ti at 2.73 Å, 2 Mo at 2.73 Å and 8 Ir at 2.73 Å [cuboctahedron]", "Ir2": "8 Ir (2 at 2.70, 4 at 2.73 and 2 at 2.75 Å), 2 Mo at 2.72 Å and 2 Ti at 2.74 Å [cuboctahedron]"}, "shortest_distances_of_other_pairs_Å": {"Ti–Mo": 3.86, "Ti–Ti": 3.86, "Mo–Mo": 3.86}, "lowest_mixture_of_other_formulas": [{"formula": "MoIr3", "space_group": "P6_3/mmc", "share_of_atoms": 0.5, "formation_energy_eV_per_atom": -0.36, "structure_is_from": "the Materials Project"}, {"formula": "TiIr3", "space_group": "Pm-3m", "share_of_atoms": 0.5, "formation_energy_eV_per_atom": -0.782, "structure_is_from": "the Materials Project"}], "energy_above_that_mixture_meV_per_atom": -14}, "structure": {"cell": {"a": 5.453, "c": 3.859}, "sites": [["Ti", "1a", 0, 0, 0], ["Mo", "1c", 0.5, 0.5, 0], ["Ir", "2f", 0, 0.5, 0], ["Ir", "4k", 0.2522, 0.2522, 0.5]], "relaxed_in": "r²SCAN", "before_relaxation": {"source": "a calculated one from the Alexandria database", "space_group": "P4/mmm", "cell": {"a": 5.492, "c": 3.883}, "sites": [["Ti", "1a", 0, 0, 0], ["Mo", "1c", 0.5, 0.5, 0], ["Ir", "2f", 0, 0.5, 0], ["Ir", "4k", 0.2521, 0.2521, 0.5]]}}, "notes_on_the_results": {"notes": ["Another structure of this formula, one built by analogy with a form of TiWIr₆, in space group P-6m2, lies 3 meV per atom below the crystal, which counts as a tie, and has nearly the same volume.", "No lower state came from starting with parallel spins."]}, "run_times": {"relaxation_and_ground_state": ["The learned potential PET-MAD, first guess at the structure, which DFT may not use (8 atoms): 11 s on 4 vCPUs (Intel Xeon).", "r²SCAN single point, 5 runs (8 atoms): from 6 s (300 k-points, light settings) to 14 s (784 k-points) on 4 vCPUs, summing to 48 s.", "r²SCAN relaxation (8 atoms, 320 k-points, 5 steps): 15 s on 4 vCPUs (Intel Xeon).", "r²SCAN single point with band energies (8 atoms, 350 k-points, bands at 194 k-points): 44 s on 4 vCPUs (Intel Xeon).", "r²SCAN single point with density of states (8 atoms, 250 k-points, 2,000-point k-mesh for the density of states): 17 s on 4 vCPUs (AMD EPYC).", "r²SCAN+SOC single point with density of states (8 atoms, 250 k-points, 2,000-point k-mesh for the density of states): 22 s on 16 vCPUs (AMD EPYC).", "Together these used 15 vCPU-minutes."]}}